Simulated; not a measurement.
{"material": "Mo₃Ge on diamond(111)", "family": "contacts to diamond", "design": {"semiconductor": "diamond", "face": "(111)", "contact": "Mo3Ge", "termination": null}, "name": "Mo₃Ge on diamond(111)", "semiconductor": "diamond", "semiconductor_face": "(111)", "contact": "Mo3Ge", "contact_structure": "A15", "contact_space_group": "Pm-3n", "spin": "none, so any magnetic order is left out", "terminating_element": null, "segregated_element": null, "method": "Periodic cells of alternating semiconductor and contact, each with two interfaces and its own orientation of the contact, which takes the strain. The learned potential PET-MAD chose each cell's endings and arrangement. Our DFT code then relaxed all but the semiconductor's middle in r²SCAN (PAW, 480 eV). A barrier joins r²SCAN's Fermi level to the bulk's HSE06 band edges through the electrostatic potential in that middle, with spin–orbit coupling in the valence edge. It and the interface energy are means of the cell's two interfaces. The interface energy is against the bulk semiconductor and the strained contact, whose strain energy is the learned potential's, at the chemical potentials given, which are in the middle of any range that is left free, and against the pure element for any added atoms. That with no reservoir has each cell at the potentials that favour it least, of those that the two crystals allow. A relaxation has settled once its forces are under 0.12 eV/Å and the next step promises under 0.03 eV, or once they are under 0.35 eV/Å and two steps have gained under 0.03 eV.", "check_against_measurements": {"summary": "This method failed its comparison with measurements on such contacts. Against published hole barriers of 38 contacts on bare or terminated diamond, it was 0.62 eV off (root mean square), and 0.31 eV too high on average. The difference between two contacts or terminations was 0.66 eV off, which ties with the 0.67 eV of predicting none. Compounds and interface energies are unchecked. That comparison came before terminated faces were made to keep their order, and a rerun of most of those cases was no better. The calculated gap is 5.30 eV, against a measured 5.47 (as quoted by Baumann and Nemanich, Journal of Applied Physics 83, 2072, 1998). So these values are this method's, and aren't known to be a real contact's.", "properties": {}}, "notes": ["with one cell, the barrier is that of the arrangement found, and another search could give a different one", "every interface is clean and at 0 K; the search lets the outer 3 to 4 Å of each crystal mix, which for a reactive metal can take up most or all of the contact, as that may be only 11 Å thick", "the search is short and can miss the lowest arrangement, and the barriers have no image lowering or band bending", "the k-mesh is shifted to leave out the zone's centre, so states at a band's very edge aren't sampled; a negative barrier means that the Fermi level lies in the band, and its size is rough", "VASP supplied the band edges' small steps from the k-mesh to the true extrema, and the spin–orbit shift"], "electron_barrier_eV": 3.95, "hole_barrier_eV": 1.35, "hse06_band_gap_eV": 5.3, "interface_energy_J_per_m2": 3.17, "interface_energy_with_no_reservoir_J_per_m2": 3.23, "values_are": "means over the cells", "cells_without_a_result": 0, "barrier_standard_error_eV": 0.14, "barrier_standard_error_is": "from the 0.14 eV by which such a contact's cells usually scatter", "chemical_potentials_against_the_elements_eV": {"C": 0.0, "Mo": -0.11, "Ge": -0.32}, "cells": [{"contact_face": "(111)", "contact_strains_percent": [-4.5, -4.5], "area_angstrom2": 38.4, "formula": "C128Ge7Mo24", "electron_barrier_eV": 3.95, "hole_barrier_eV": 1.35, "interface_energy_J_per_m2": 3.17, "k_mesh": [6, 6, 1], "largest_force_eV_per_angstrom": 0.182, "relaxation_settled": true, "thickest_mixed_layer_angstrom": 0.0, "contact_atoms": 31, "contact_atoms_over_3.6_angstrom_from_the_semiconductors": 17, "structure_from_the_learned_potential": {"lattice_angstrom": [[-1.259, 6.541, 0.0], [-5.035, -4.361, 0.0], [2.512, -1.452, 30.913]], "species": ["Ge", "Mo", "Mo", "Mo", "Ge", "Mo", "Mo", "Mo", "C", "C", "C", "C", "C", "C", "C", "C", "C", "C", "C", "C", "C", "C", "C", "C", "C", "C", "C", "C", "C", "C", "C", "C", "C", "C", "C", "C", "C", "C", "C", "C", "C", "C", "C", "C", "C", "C", "C", "C", "C", "C", "C", "C", "C", "C", "C", "C", "C", "C", "C", "C", "C", "C", "C", "C", "C", "C", "C", "C", "C", "C", "C", "C", "C", "C", "C", "C", "C", "C", "C", "C", "C", "C", "C", "C", "C", "C", "C", "C", "C", "C", "C", "C", "C", "C", "C", "C", "C", "C", "C", "C", "C", "C", "C", "C", "C", "C", "C", "C", "C", "C", "C", "C", "C", "C", "C", "C", "C", "C", "C", "C", "C", "C", "C", "C", "C", "C", "C", "C", "C", "C", "C", "C", "C", "C", "C", "C", "Mo", "Mo", "Mo", "Ge", "Mo", "Mo", "Mo", "Ge", "Mo", "Mo", "Mo", "Ge", "Mo", "Mo", "Mo", "Ge", "Mo", "Mo", "Mo", "Ge", "Mo", "Mo", "Mo"], "cartesian_positions_angstrom": [[-3.769, -2.182, -12.493], [-1.554, -0.967, -11.701], [-5.089, 1.832, -11.696], [-0.893, 3.493, -11.701], [-2.512, 1.456, -11.138], [-5.131, -3.102, -10.211], [-3.885, -0.543, -10.217], [-3.546, 3.643, -10.212], [-1.26, 5.069, -10.139], [-1.251, 5.084, -8.586], [-5.018, 2.921, -8.458], [-3.776, 0.709, -8.464], [-1.231, 0.736, -8.449], [-5.027, -1.477, -8.467], [-2.52, -1.455, -8.466], [-2.525, 2.923, -8.451], [-1.25, -0.722, -8.022], [-5.024, 1.453, -8.024], [-1.252, 3.628, -8.017], [-2.512, 1.454, -8.024], [-5.016, -2.912, -7.935], [-3.777, -0.741, -7.95], [-3.775, 3.643, -7.939], [-1.256, -0.732, -6.436], [-5.044, 1.45, -6.437], [-1.255, 3.641, -6.432], [-2.518, 1.451, -6.433], [-5.028, -2.909, -6.39], [-3.775, -0.736, -6.403], [-3.784, 3.636, -6.402], [-2.514, -0.003, -5.913], [-1.26, 6.532, -5.909], [-1.261, 2.185, -5.914], [-3.782, 2.184, -5.925], [-2.52, 4.359, -5.914], [-5.035, 0.0, -5.913], [-3.771, -2.181, -5.895], [-2.512, 0.004, -4.366], [-1.265, 2.182, -4.368], [-6.293, 2.175, -4.364], [-2.517, 4.357, -4.365], [-3.781, 2.172, -4.376], [-5.034, 0.004, -4.367], [-3.779, -2.181, -4.361], [-5.042, -1.45, -3.856], [-1.258, 5.082, -3.854], [-3.776, 0.724, -3.854], [-5.034, 2.902, -3.848], [-1.254, 0.728, -3.859], [-2.523, 2.901, -3.858], [-2.515, -1.453, -3.851], [-5.036, -1.454, -2.313], [-1.259, 5.088, -2.313], [-3.777, 0.727, -2.313], [-5.036, 2.907, -2.313], [-1.259, 0.727, -2.313], [-2.518, 2.907, -2.313], [-2.518, -1.454, -2.313], [-3.777, -0.727, -1.799], [-5.036, 1.454, -1.799], [-2.518, 1.454, -1.799], [-3.777, 3.634, -1.799], [-5.036, -2.907, -1.799], [-1.259, 3.634, -1.799], [-1.259, -0.727, -1.799], [-3.777, -0.727, -0.257], [-5.036, 1.454, -0.257], [-2.518, 1.454, -0.257], [-3.777, 3.634, -0.257], [-5.036, -2.907, -0.257], [-1.259, 3.634, -0.257], [-1.259, -0.727, -0.257], [-2.518, 0.0, 0.257], [-3.777, 2.18, 0.257], [-1.259, 2.18, 0.257], [-2.518, 4.361, 0.257], [-3.777, -2.18, 0.257], [-5.036, 0.0, 0.257], [-1.259, 6.541, 0.257], [-2.518, 0.0, 1.799], [-3.777, 2.18, 1.799], [-1.259, 2.18, 1.799], [-2.518, 4.361, 1.799], [-3.777, -2.18, 1.799], [-5.036, 0.0, 1.799], [-1.259, 6.541, 1.799], [-1.259, 0.727, 2.313], [-2.518, 2.907, 2.313], [-5.036, -1.454, 2.313], [-1.259, 5.088, 2.313], [-2.518, -1.454, 2.313], [-3.777, 0.727, 2.313], [-5.036, 2.907, 2.313], [-1.259, 0.729, 3.858], [-2.519, 2.901, 3.858], [-5.04, -1.449, 3.85], [-1.261, 5.09, 3.853], [-2.519, -1.45, 3.855], [-3.787, 0.727, 3.85], [-5.035, 2.913, 3.854], [-3.773, 3.638, 4.367], [-1.261, -0.727, 4.364], [-2.524, 1.447, 4.366], [-3.778, -0.724, 4.351], [-1.265, 3.635, 4.372], [-5.038, 1.462, 4.366], [-5.038, -2.902, 4.37], [-3.778, -0.727, 5.881], [-3.771, 3.635, 5.915], [-1.254, -0.735, 5.907], [-2.52, 1.453, 5.912], [-1.265, 3.63, 5.915], [-5.034, 1.458, 5.915], [-5.044, -2.906, 5.917], [-3.778, -2.175, 6.39], [-5.033, -0.008, 6.385], [-2.523, -0.01, 6.384], [-6.3, 2.183, 6.427], [-3.77, 2.183, 6.434], [-2.52, 4.353, 6.436], [-1.268, 2.185, 6.433], [-3.785, -2.163, 7.934], [-5.029, -0.01, 7.934], [-2.535, -0.006, 7.93], [-6.297, 2.183, 8.014], [-3.789, 2.189, 8.012], [-1.262, 2.17, 8.02], [-2.519, 4.361, 8.026], [-1.286, 0.714, 8.446], [-5.034, 2.934, 8.444], [-1.245, 5.075, 8.458], [-2.532, -1.442, 8.45], [-3.784, 0.723, 8.449], [-5.03, -1.456, 8.458], [-2.526, 2.899, 8.575], [-2.513, 2.904, 10.128], [-3.659, -2.365, 10.206], [-2.415, 0.201, 10.204], [-5.255, -0.005, 10.211], [-5.035, -4.357, 11.133], [-0.959, 2.421, 11.688], [-3.718, 1.803, 11.691], [-2.874, 4.505, 11.693], [-3.775, -0.724, 12.484], [-0.954, 4.888, 13.229], [-1.583, 0.563, 13.232], [-5.016, 3.274, 13.234], [-2.516, 2.909, 13.954], [-4.1, 0.905, 14.71], [-2.199, -1.263, 14.71], [-5.029, -1.82, 14.713], [-6.292, 2.182, 15.454], [-2.196, 1.274, 16.193], [-4.09, 3.444, 16.195], [-1.267, 4.006, 16.196], [-3.775, -0.726, 16.951], [-5.34, -2.707, 17.672], [-4.71, 1.618, 17.673], [-1.28, -1.088, 17.675]]}, "structure_relaxed_in_r2scan": {"lattice_angstrom": [[-1.259, 6.541, 0.0], [-5.035, -4.361, 0.0], [2.519, -1.497, 31.043]], "species": ["Ge", "Mo", "Mo", "Mo", "Ge", "Mo", "Mo", "Mo", "C", "C", "C", "C", "C", "C", "C", "C", "C", "C", "C", "C", "C", "C", "C", "C", "C", "C", "C", "C", "C", "C", "C", "C", "C", "C", "C", "C", "C", "C", "C", "C", "C", "C", "C", "C", "C", "C", "C", "C", "C", "C", "C", "C", "C", "C", "C", "C", "C", "C", "C", "C", "C", "C", "C", "C", "C", "C", "C", "C", "C", "C", "C", "C", "C", "C", "C", "C", "C", "C", "C", "C", "C", "C", "C", "C", "C", "C", "C", "C", "C", "C", "C", "C", "C", "C", "C", "C", "C", "C", "C", "C", "C", "C", "C", "C", "C", "C", "C", "C", "C", "C", "C", "C", "C", "C", "C", "C", "C", "C", "C", "C", "C", "C", "C", "C", "C", "C", "C", "C", "C", "C", "C", "C", "C", "C", "C", "C", "Mo", "Mo", "Mo", "Ge", "Mo", "Mo", "Mo", "Ge", "Mo", "Mo", "Mo", "Ge", "Mo", "Mo", "Mo", "Ge", "Mo", "Mo", "Mo", "Ge", "Mo", "Mo", "Mo"], "cartesian_positions_angstrom": [[-3.78, -2.158, -12.546], [-1.56, -0.99, -11.74], [-5.118, 1.858, -11.787], [-0.9, 3.519, -11.756], [-2.522, 1.46, -11.183], [-5.128, -3.142, -10.243], [-3.919, -0.514, -10.262], [-3.536, 3.651, -10.256], [-1.252, 5.126, -10.163], [-1.26, 5.097, -8.587], [-5.027, 2.921, -8.466], [-3.78, 0.699, -8.469], [-1.237, 0.744, -8.459], [-5.04, -1.466, -8.471], [-2.533, -1.445, -8.471], [-2.546, 2.929, -8.462], [-1.256, -0.717, -8.036], [-5.032, 1.451, -8.036], [-1.27, 3.64, -8.046], [-2.522, 1.458, -8.042], [-5.034, -2.901, -7.93], [-3.782, -0.731, -7.939], [-3.785, 3.644, -7.938], [-1.257, -0.73, -6.444], [-5.042, 1.453, -6.444], [-1.262, 3.645, -6.445], [-2.52, 1.457, -6.442], [-5.031, -2.906, -6.388], [-3.784, -0.729, -6.398], [-3.782, 3.642, -6.396], [-2.517, 0.001, -5.926], [-1.261, 6.535, -5.919], [-1.265, 2.186, -5.924], [-3.78, 2.179, -5.928], [-2.519, 4.365, -5.921], [-5.04, 0.003, -5.92], [-3.778, -2.177, -5.887], [-2.516, 0.003, -4.371], [-1.263, 2.182, -4.37], [-6.296, 2.177, -4.369], [-2.516, 4.361, -4.37], [-3.779, 2.177, -4.374], [-5.041, 0.004, -4.371], [-3.778, -2.178, -4.354], [-5.04, -1.449, -3.854], [-1.26, 5.089, -3.858], [-3.779, 0.726, -3.859], [-5.038, 2.906, -3.854], [-1.258, 0.727, -3.86], [-2.519, 2.906, -3.86], [-2.517, -1.453, -3.853], [-5.036, -1.454, -2.313], [-1.259, 5.088, -2.313], [-3.777, 0.727, -2.313], [-5.036, 2.907, -2.313], [-1.259, 0.727, -2.313], [-2.518, 2.907, -2.313], [-2.518, -1.454, -2.313], [-3.777, -0.727, -1.799], [-5.036, 1.454, -1.799], [-2.518, 1.454, -1.799], [-3.777, 3.634, -1.799], [-5.036, -2.907, -1.799], [-1.259, 3.634, -1.799], [-1.259, -0.727, -1.799], [-3.777, -0.727, -0.257], [-5.036, 1.454, -0.257], [-2.518, 1.454, -0.257], [-3.777, 3.634, -0.257], [-5.036, -2.907, -0.257], [-1.259, 3.634, -0.257], [-1.259, -0.727, -0.257], [-2.518, 0.0, 0.257], [-3.777, 2.18, 0.257], [-1.259, 2.18, 0.257], [-2.518, 4.361, 0.257], [-3.777, -2.18, 0.257], [-5.036, 0.0, 0.257], [-1.259, 6.541, 0.257], [-2.518, 0.0, 1.799], [-3.777, 2.18, 1.799], [-1.259, 2.18, 1.799], [-2.518, 4.361, 1.799], [-3.777, -2.18, 1.799], [-5.036, 0.0, 1.799], [-1.259, 6.541, 1.799], [-1.259, 0.727, 2.313], [-2.518, 2.907, 2.313], [-5.036, -1.454, 2.313], [-1.259, 5.088, 2.313], [-2.518, -1.454, 2.313], [-3.777, 0.727, 2.313], [-5.036, 2.907, 2.313], [-1.258, 0.724, 3.861], [-2.516, 2.902, 3.858], [-5.037, -1.455, 3.857], [-1.256, 5.085, 3.862], [-2.515, -1.459, 3.857], [-3.774, 0.725, 3.856], [-5.033, 2.907, 3.858], [-3.77, 3.627, 4.372], [-1.254, -0.731, 4.373], [-2.514, 1.452, 4.37], [-3.775, -0.731, 4.355], [-1.263, 3.631, 4.373], [-5.034, 1.456, 4.374], [-5.035, -2.912, 4.373], [-3.773, -0.732, 5.888], [-3.771, 3.627, 5.925], [-1.253, -0.735, 5.929], [-2.514, 1.453, 5.922], [-1.26, 3.629, 5.924], [-5.03, 1.454, 5.928], [-5.037, -2.91, 5.927], [-3.771, -2.18, 6.399], [-5.028, -0.008, 6.397], [-2.52, -0.006, 6.395], [-6.291, 2.177, 6.444], [-3.767, 2.177, 6.446], [-2.515, 4.351, 6.449], [-1.258, 2.182, 6.446], [-3.771, -2.178, 7.941], [-5.024, -0.012, 7.939], [-2.517, -0.008, 7.934], [-6.288, 2.175, 8.045], [-3.779, 2.182, 8.036], [-1.258, 2.166, 8.04], [-2.505, 4.354, 8.049], [-1.28, 0.705, 8.462], [-5.028, 2.933, 8.466], [-1.228, 5.065, 8.466], [-2.513, -1.442, 8.473], [-3.782, 0.714, 8.469], [-5.017, -1.465, 8.474], [-2.517, 2.892, 8.589], [-2.522, 2.862, 10.165], [-3.633, -2.397, 10.263], [-2.424, 0.234, 10.246], [-5.273, -0.019, 10.259], [-5.031, -4.368, 11.184], [-0.957, 2.443, 11.742], [-3.694, 1.775, 11.79], [-2.874, 4.474, 11.758], [-3.772, -0.75, 12.547], [-0.948, 4.882, 13.303], [-1.561, 0.536, 13.29], [-5.026, 3.244, 13.292], [-2.509, 2.884, 14.025], [-4.088, 0.892, 14.747], [-2.199, -1.29, 14.77], [-5.028, -1.843, 14.794], [-6.293, 2.159, 15.522], [-2.204, 1.244, 16.297], [-4.093, 3.426, 16.274], [-1.264, 3.98, 16.251], [-3.783, -0.748, 17.019], [-5.344, -2.744, 17.742], [-4.731, 1.6, 17.754], [-1.267, -1.108, 17.753]]}}], "notes_on_the_results": {"notes": ["the search could add or remove atoms at the chemical potentials given, as if from a reservoir, and the interface energy includes what that gained; had the two crystals been their only source, with pure elements left over, the same cells would give 3.23 J/m², or less if those elements reacted in turn"]}, "run_times": ["structure search with the learned potential PET-MAD, 2 runs (159 to 187 atoms): 904 to 1,298 s each on 16 vCPUs (AMD EPYC).", "r²SCAN relaxation in our DFT code (159 atoms): 142 s on 16 vCPUs (AMD EPYC).", "r²SCAN single point in our DFT code (159 atoms): 621 s on 16 vCPUs (Intel Xeon)."]}